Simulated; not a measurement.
{"material": "amorphous Si₂₇Se₇₃", "nominal_atomic_percent": {"Se": 73.0, "Si": 27.0}, "how_its_cells_were_made": "A learned potential (a NEP) cooled 6 melts of about 100 atoms (starting temperature 1200 K) at 0.7 K/ps, under 0.3 GPa, and another, PET-MAD, annealed them. VASP, in r²SCAN+rVV10 without spin, then relaxed each glass's atoms and volume at 0 K. The melts were cooled under a load, which was chosen to bring six trial glasses near their measured densities. So fast a quench leaves more disorder than a real glass has, and the composition may really crystallise or unmix.", "cell": "Number 5 of 6. One cell's values scatter about the glass's.", "atoms_in_the_cell": {"Se": 73, "Si": 27}, "structure": {"method": "A learned potential's quench, last relaxed in r²SCAN+rVV10 by our DFT code.", "cubic_cell_side_angstrom": 14.756, "positions_angstrom": {"Se": [[11.76, 7.3, 0.66], [5.04, 7.39, 7.42], [9.95, 3.98, 2.23], [6.65, 13.92, 2.98], [7.48, 9.97, 1.95], [4.5, 10.94, 14.59], [2.01, 7.94, 9.61], [14.14, 10.22, 9.29], [6.67, 14.07, 11.66], [0.54, 7.88, 1.51], [8.57, 7.31, 8.31], [2.48, 9.26, 6.33], [9.46, 0.8, 4.28], [13.96, 1.92, 5.71], [4.45, 8.01, 3.35], [9.44, 1.13, 0.01], [7.38, 10.96, 9.79], [5.57, 13.83, 6.28], [10.6, 5.12, 6.08], [0.24, 3.01, 9.21], [3.19, 4.67, 13.19], [7.8, 7.38, 4.57], [6.69, 2.35, 9.3], [12.79, 1.71, 1.67], [10.06, 13.1, 1.51], [13.88, 9.67, 2.14], [0.09, 14.18, 8.05], [4.98, 13.8, 8.55], [2.16, 8.35, 13.06], [11.02, 10.94, 1.81], [7.26, 4.51, 10.16], [3.78, 8.76, 0.02], [9.98, 8.22, 4.06], [3.36, 1.35, 0.21], [8.6, 5.22, 0.75], [2.79, 1.99, 7.0], [14.68, 4.69, 0.11], [6.56, 10.92, 13.41], [9.49, 6.87, 12.56], [5.76, 10.69, 5.18], [5.56, 8.06, 11.25], [3.7, 4.58, 9.69], [6.17, 1.38, 6.04], [14.0, 9.69, 4.48], [13.36, 7.53, 12.02], [11.87, 12.83, 9.74], [1.29, 2.5, 2.96], [13.93, 8.22, 8.05], [9.91, 1.35, 11.06], [11.57, 5.51, 9.62], [9.01, 3.65, 7.06], [3.75, 5.01, 0.72], [12.51, 13.21, 5.19], [1.79, 5.62, 6.9], [5.88, 5.33, 6.6], [13.39, 5.12, 3.36], [12.72, 14.66, 13.06], [8.59, 13.95, 8.17], [2.51, 11.23, 3.15], [11.91, 8.29, 6.85], [13.34, 11.11, 12.72], [4.41, 3.12, 3.62], [9.82, 12.72, 12.76], [6.69, 3.07, 2.92], [3.58, 1.42, 11.32], [1.58, 11.43, 6.72], [3.69, 11.03, 10.88], [9.15, 11.76, 4.89], [11.45, 3.9, 13.51], [10.77, 9.3, 10.36], [6.42, 2.63, 13.09], [11.4, 1.15, 7.81], [14.54, 13.4, 3.98]], "Si": [[7.21, 1.12, 4.03], [10.45, 5.79, 14.3], [6.96, 13.2, 9.58], [3.74, 9.86, 4.53], [10.69, 6.58, 7.83], [0.74, 11.42, 4.59], [10.99, 2.7, 0.64], [0.62, 1.57, 7.49], [10.45, 0.16, 12.94], [14.23, 3.5, 1.99], [3.4, 8.78, 11.2], [4.13, 2.59, 13.2], [7.66, 5.23, 8.04], [9.37, 10.23, 3.19], [6.46, 9.03, 3.75], [8.88, 13.51, 3.44], [5.88, 1.43, 11.23], [10.42, 14.58, 9.41], [11.26, 7.21, 11.14], [5.81, 10.35, 11.33], [12.91, 9.56, 11.08], [3.16, 3.03, 1.71], [13.09, 0.07, 6.72], [11.98, 12.77, 12.02], [2.14, 3.8, 8.24], [3.24, 6.43, 8.45], [13.68, 6.28, 1.4]]}}, "density": {"method": "The volume that VASP's r²SCAN+rVV10 gave after the learned potential's quench.", "known_error": "It was about 4% under the measured density in 32 chalcogenide glasses and films.", "g_per_cm3": 3.37}, "thermal_conductivity": {"method": "Calculated by the harmonic theory of Allen and Feldman, in r²SCAN+rVV10 without spin, by our plane-wave PAW DFT code. That relaxed the cell's atoms again at its volume, to 0.003 eV/Å, and found its force constants by perturbation theory, at 300 eV and Γ. They were interpolated to 4×4×4 wavevectors, with the long-ranged forces of the Born charges. A mode's diffusivity sums its couplings to the others by the heat flux, and we gave that sum's delta function a Gaussian's standard deviation of 0.46 meV, which is four spacings of the lower half of the modes. The modes have Bose–Einstein statistics, and the structure is frozen at every temperature. Anharmonicity, the long free paths of sound waves, any electrons' heat and a film's interfaces are left out.", "known_error": "It usually reads low, and it failed its check on changes. For about 35 chalcogenide glasses and films at room temperature, it gave a median of about 0.75 of the measured value, and 0.6 to 1.15 for eight in ten. Most bulk selenides read about 0.7, as did Ge₂Sb₂Te₅, the best-measured film, while one laboratory's films and two Te-rich glasses mostly read high. It followed the changes among bulk Ge–Ga–Se glasses, but among like tellurides it did worse than assuming none. Other temperatures are unchecked, and many such glasses soften or crystallise below 600 K.", "at_300_k_w_per_m_k": 0.127, "along_x_y_and_z_at_300_k_w_per_m_k": [0.144, 0.133, 0.103], "by_temperature_w_per_m_k": {"100 K": 0.103, "150 K": 0.113, "200 K": 0.12, "250 K": 0.124, "300 K": 0.127, "400 K": 0.13, "500 K": 0.132, "600 K": 0.133}}, "dielectric_response": {"method": "Perturbation theory in r²SCAN+rVV10 by our DFT code, on one shifted k-point, with the ions' part from the harmonic modes at Γ. One soft mode can dominate that part in a cell.", "known_error": "These weren't checked against measurements, and defect levels in a quenched cell's gap can inflate them. In 99 chalcogenide cells the electronic constant was a median 6% above that of a method in VASP, and the static one 9%.", "electronic_dielectric_constant": 4.71, "static_dielectric_constant": 5.8, "mean_born_charges_e": {"Se": -0.81, "Si": 2.18}}, "run_times": ["r²SCAN+rVV10 relaxation, perturbation theory with a field and Allen–Feldman sums in our DFT code (100 atoms): 814 s on 16 vCPUs (AMD EPYC)."]}